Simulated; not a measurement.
{"formula": "LaFe2In", "space_group": "Pmma", "property": "electric field gradients and quadrupole couplings", "method": {"name": "r²SCAN", "program": "dft", "known_error": "In our tests on 74 crystals, none a known magnet or with a U, 83 quadrupole couplings lay typically 10% from the measured ones, but small ones can be far off, and in four salts with nearly degenerate d orbitals Fe's Mössbauer splittings were mostly 1.6 to 3 times too large."}, "notes": ["The gradients are for atoms at rest. Vzz is the tensor's principal value of largest size. A coupling is the size of eQVzz/h, for the isotope's tabulated quadrupole moment Q (Stone, IAEA, INDC(NDS)-0833, 2021). A site's number counts its element's sites in the structure's order.", "Spin–orbit coupling is left out, which can move the gradients at and beside In. In our tests it moved some heavy elements' by next to nothing, and Bi's in Bi₂Se₃ by over half.", "The gradients are those of the magnetic state, whose order, uneven filling of the orbitals or slight distortion can give a site a gradient or an asymmetry that the structure's symmetry forbids. Where it makes a site's atoms differ, the largest is given. An NQR line leaves out the hyperfine field of that order, which would split it.", "The remaining notes are on the crystal's structure and ground state.", "r²SCAN puts the magnetic metals Cr, Fe and Co too low in energy beside many of their compounds, so one that has been made can seem unstable, most of all where that element is among its competing phases.", "r²SCAN can give a metal moments that are too large, or that the real one lacks, and can choose the wrong order."], "caution": "Some of these results are doubtful; see the notes after them.", "values": {"sites": {"La": {"Vzz_1e21_V_per_m2": 2.67, "asymmetry": 0.29, "isotope": "139La", "quadrupole_coupling_size_MHz": 13.3, "highest_NQR_line_MHz": 2.83}, "Fe1": {"Vzz_1e21_V_per_m2": 6.61, "asymmetry": 0.1}, "Fe2": {"Vzz_1e21_V_per_m2": 7.77, "asymmetry": 0.6}, "In": {"Vzz_1e21_V_per_m2": 3.95, "asymmetry": 0.86, "Vzz_axis": "along a", "isotope": "115In", "quadrupole_coupling_size_MHz": 73.7, "highest_NQR_line_MHz": 11.5}}}, "structure": {"cell": {"a": 5.319, "b": 4.079, "c": 7.645}, "sites": [["La", "2e", 0.25, 0, 0.3088], ["Fe", "2b", 0, 0.5, 0], ["Fe", "2e", 0.25, 0, 0.9283], ["In", "2f", 0.25, 0.5, 0.6804]], "relaxed_in": "r²SCAN", "starting_structure": "a calculated one from the Alexandria database"}, "ground_state": {"method": "r²SCAN", "program": "dft", "energy_above_hull_meV_per_atom": 159, "magnetic_order": "ferromagnetic", "kind_of_order_is_decided_in_this_method": false}, "notes_on_the_results": {"notes": ["By Löwdin's projections, In's p orbital along the axis of Vzz holds 0.78 electrons, and the two across it 0.83 each on average. These counts move charge from anions to cations, so they compare only between sites with like neighbours, and to about 0.03 electron. In our tests an imbalance of under 0.2 electron followed the gradient poorly.", "At La, Fe1 and Fe2, a coarser mesh of k-points may change the gradient by up to a quarter, or by 0.04 × 10²¹ V/m² where it is small.", "Where the asymmetry is near 1, Vzz's sign and axis say little.", "The remaining notes are on the crystal's structure and ground state.", "The magnetic order is undecided, since the lowest states are too close to rank with confidence."]}, "run_times": {"this_property": ["r²SCAN single point with electric field gradients, 2 runs (8 atoms, spin-polarised): 54 s (1,120 k-points) and 81 s (2,400 k-points) on 16 vCPUs (AMD EPYC).", "r²SCAN single point (8 atoms, 560 k-points, spin-polarised): 34 s on 16 vCPUs (AMD EPYC).", "Together these used 45 vCPU-minutes."]}}